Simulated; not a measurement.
{"material": "amorphous Al₀.₉Ta₀.₁O₁.₆ on InGaSb₂", "family": "amorphous insulators on silicon, germanium and other cubic channels", "design": {"channel": "InGaSb2", "host": "Al", "guest": "Ta", "share": 0.1, "nitrogen": 0}, "what": "one cell of amorphous Al₀.₉Ta₀.₁O₁.₆", "formula": "Al41Ta5O74", "method": "Quenched from the melt with the learned potential PET-MAD, which also gave the vibrations, and relaxed with its cell in r²SCAN (our DFT code). The gap with vibrations is from one snapshot, so its difference from the gap at rest is noisy. A gap is at Γ. It passes over one filled level for every 20 anions, and up to as many empty ones that are spread over fewer than ten atoms. The number of empty levels that are passed over is 3 in r²SCAN, 2 in HSE06, and in dielectric-dependent PBE0 2 at rest and 4 in the snapshot. So those four gaps may not all end on the same level. With 2 empty levels passed over in each, and the same filled ones, the gaps would be 4.51, 5.67, 7.27 and 6.77 eV. Our DFT code is version 0.2.0, and VASP is version 6.6.1, in our patched build r10. PET-MAD gives forces in two ways, as the gradient of its energy and by a quicker direct prediction, which needn't agree with it. This cell was quenched with the gradient, and the glasses in the method's own check against measurements with the direct forces. The optical permittivity is from r²SCAN in VASP.", "check_against_measurements": {"summary": "This method failed its check, against internal photoemission from one group on 12 channels and photoemission from seven groups on silicon. Between channels, a change in the insulator's conduction edge over the channel's valence edge was 0.68 eV off (root mean square), where 0.5 was allowed and predicting no change gives 0.70. A change of insulator was 0.69 eV off for electrons, against 0.64, and 0.87 for holes, against 0.92. Without silica, both were about twice as far off as predicting no change. Against internal photoemission, the conduction edges of insulators other than silica lay 0.5 eV too low on silicon, on average, and 0.5 eV too high on germanium. Barriers for holes were 0.7 eV too high on average, and Al₂O₃'s and HfO₂'s on silicon 0.9 to 2.3 eV too high. Nine of the alloy channels weren't compared, SiGe among them. The channel's gap, which the barrier for electrons subtracts, is unchecked, as are the density, the permittivity and the bonds.", "properties": {}}, "caveats": ["By our own rule, a cell is partly crystallised if its cations' strongest Bragg peak is over half a perfect crystal's. Glassy ones have 0.15 to 0.4 of it, and some lie between.", "The hybrid's gaps of these glasses can miss those of real films by about 2 eV either way. Silica's is 9.9 eV against a measured 8.9 (Afanas'ev and Stesmans, 2000)."], "quench_ps": 13.8, "partly_crystallised": false, "density_g_cm3": 3.9, "optical_permittivity_zz": 2.992, "gap_ev": {"r2scan": 4.521, "hse06": 5.666, "dielectric_dependent_pbe0": 7.265, "dielectric_dependent_pbe0_with_vibrations": 6.97}, "cations": {"Al": {"anions_around": 4.585, "median_bond_angstrom": 1.817}, "Ta": {"anions_around": 6.4, "median_bond_angstrom": 1.997}}, "largest_force_left_ev_angstrom": 0.02, "structure_from_learned_potential": {"lattice_angstrom": [[11.123, 0.0, 0.0], [0.0, 11.123, 0.0], [0.0, 0.0, 11.123]], "sites_fractional": [["O", 0.8398, 0.0334, 0.1932], ["Al", 0.0302, 0.4631, 0.627], ["Al", 0.182, 0.4135, 0.0998], ["Al", 0.4767, 0.9556, 0.1362], ["Ta", 0.674, 0.5606, 0.9833], ["O", 0.2482, 0.8101, 0.3156], ["O", 0.2144, 0.2744, 0.7451], ["O", 0.3396, 0.0507, 0.7761], ["O", 0.4116, 0.7877, 0.1416], ["Al", 0.4585, 0.5744, 0.8013], ["O", 0.9269, 0.8226, 0.5316], ["Al", 0.864, 0.6768, 0.1268], ["O", 0.5526, 0.2951, 0.1529], ["O", 0.8477, 0.6336, 0.9785], ["Al", 0.5885, 0.0012, 0.4242], ["Al", 0.6015, 0.0021, 0.9347], ["O", 0.8453, 0.2434, 0.0221], ["Al", 0.0042, 0.1893, 0.998], ["O", 0.3485, 0.0204, 0.5672], ["Al", 0.678, 0.2206, 0.0779], ["O", 0.8177, 0.9651, 0.7258], ["O", 0.3442, 0.4754, 0.0983], ["O", 0.9641, 0.0318, 0.9907], ["O", 0.8518, 0.6751, 0.7286], ["O", 0.1741, 0.8799, 0.5329], ["O", 0.5992, 0.0761, 0.0764], ["Al", 0.7935, 0.1113, 0.3231], ["O", 0.4232, 0.3249, 0.34], ["Al", 0.5274, 0.3097, 0.8537], ["O", 0.5444, 0.469, 0.887], ["O", 0.7778, 0.2191, 0.7174], ["O", 0.4602, 0.9958, 0.3038], ["Al", 0.2824, 0.5713, 0.5602], ["O", 0.5475, 0.6167, 0.6758], ["O", 0.0336, 0.3383, 0.0878], ["O", 0.657, 0.2588, 0.9219], ["O", 0.973, 0.2358, 0.846], ["O", 0.402, 0.2743, 0.9511], ["Al", 0.3716, 0.6311, 0.0637], ["Al", 0.1953, 0.6355, 0.2871], ["O", 0.2934, 0.3987, 0.5367], ["O", 0.1928, 0.4195, 0.9371], ["Ta", 0.8767, 0.3708, 0.1582], ["Al", 0.1634, 0.5266, 0.8145], ["Al", 0.058, 0.8293, 0.4297], ["O", 0.7364, 0.9403, 0.3983], ["Al", 0.4754, 0.0248, 0.685], ["Al", 0.3941, 0.8336, 0.8577], ["Al", 0.5912, 0.2976, 0.3116], ["O", 0.2806, 0.5582, 0.3989], ["O", 0.9739, 0.4842, 0.4883], ["O", 0.1171, 0.8644, 0.064], ["O", 0.1493, 0.5648, 0.6464], ["Al", 0.7551, 0.9256, 0.1191], ["O", 0.4727, 0.2832, 0.711], ["O", 0.5897, 0.0644, 0.7955], ["Al", 0.2225, 0.1222, 0.1187], ["Al", 0.8985, 0.8263, 0.6882], ["O", 0.9326, 0.5541, 0.1947], ["O", 0.2306, 0.8505, 0.8234], ["O", 0.6393, 0.1498, 0.3687], ["O", 0.7883, 0.4607, 0.8556], ["Al", 0.9133, 0.5745, 0.8471], ["Al", 0.2515, 0.2738, 0.8988], ["O", 0.5304, 0.6093, 0.0746], ["Al", 0.7096, 0.0854, 0.689], ["Al", 0.4124, 0.3339, 0.102], ["O", 0.058, 0.6814, 0.3612], ["O", 0.0277, 0.9386, 0.319], ["O", 0.5546, 0.6748, 0.3361], ["O", 0.0928, 0.0642, 0.6911], ["Ta", 0.2687, 0.3782, 0.3623], ["O", 0.6178, 0.8711, 0.1663], ["Al", 0.8801, 0.9658, 0.8781], ["O", 0.3124, 0.9934, 0.1257], ["Al", 0.1037, 0.8007, 0.915], ["Al", 0.9847, 0.3091, 0.4422], ["O", 0.9845, 0.8558, 0.8224], ["Ta", 0.2243, 0.9662, 0.6846], ["O", 0.7134, 0.6493, 0.1669], ["O", 0.7454, 0.9363, 0.9568], ["O", 0.1693, 0.165, 0.9736], ["Al", 0.9413, 0.5651, 0.3583], ["O", 0.1634, 0.4724, 0.2474], ["Al", 0.3388, 0.3467, 0.6758], ["Al", 0.5605, 0.7258, 0.1891], ["O", 0.8056, 0.6547, 0.3901], ["Al", 0.5008, 0.7592, 0.5896], ["O", 0.33, 0.4923, 0.7509], ["Al", 0.2537, 0.8366, 0.1514], ["O", 0.3802, 0.6771, 0.902], ["O", 0.0219, 0.3035, 0.5987], ["O", 0.2279, 0.6713, 0.133], ["O", 0.8866, 0.8291, 0.1316], ["Al", 0.0766, 0.0978, 0.3397], ["O", 0.2307, 0.0587, 0.3636], ["O", 0.7385, 0.4376, 0.0884], ["Al", 0.0632, 0.217, 0.7208], ["O", 0.47, 0.8597, 0.72], ["O", 0.6587, 0.4312, 0.353], ["O", 0.4735, 0.9173, 0.9646], ["O", 0.355, 0.7025, 0.5819], ["Al", 0.7775, 0.8004, 0.4624], ["O", 0.009, 0.4666, 0.7805], ["O", 0.7632, 0.2473, 0.2219], ["Al", 0.8085, 0.2948, 0.8535], ["O", 0.648, 0.686, 0.8686], ["O", 0.6817, 0.7725, 0.5891], ["Al", 0.9905, 0.9588, 0.1484], ["O", 0.4909, 0.8715, 0.474], ["O", 0.2715, 0.2728, 0.1603], ["O", 0.5975, 0.0511, 0.5797], ["Al", 0.6905, 0.675, 0.7165], ["O", 0.914, 0.3823, 0.3212], ["Ta", 0.3323, 0.934, 0.4092], ["Al", 0.675, 0.5798, 0.3253], ["O", 0.1348, 0.2693, 0.3851], ["O", 0.0829, 0.6459, 0.8893], ["O", 0.9331, 0.1567, 0.3997], ["O", 0.0756, 0.1052, 0.1772]]}, "structure_after_r2scan": {"lattice_angstrom": [[11.285, -0.173, 0.039], [-0.173, 10.719, -0.085], [0.039, -0.085, 11.251]], "sites_fractional": [["O", 0.8434, 0.0223, 0.2047], ["Al", 0.0247, 0.4471, 0.6359], ["Al", 0.1909, 0.4089, 0.1003], ["Al", 0.4839, 0.9593, 0.1303], ["Ta", 0.6646, 0.5543, 0.9802], ["O", 0.2585, 0.8075, 0.3104], ["O", 0.2168, 0.2551, 0.7553], ["O", 0.3378, 0.0402, 0.7903], ["O", 0.4174, 0.7892, 0.1375], ["Al", 0.4716, 0.5753, 0.8009], ["O", 0.9231, 0.8292, 0.5377], ["Al", 0.8571, 0.6763, 0.1237], ["O", 0.5427, 0.3105, 0.1663], ["O", 0.8242, 0.6402, 0.9765], ["Al", 0.59, 0.0076, 0.4291], ["Al", 0.6071, 0.0229, 0.9365], ["O", 0.8968, 0.3088, 0.9716], ["Al", 0.0234, 0.2034, 0.9802], ["O", 0.3508, 0.0158, 0.5719], ["Al", 0.6631, 0.2445, 0.0889], ["O", 0.8164, 0.9892, 0.7225], ["O", 0.3463, 0.4673, 0.0756], ["O", 0.9628, 0.0503, 0.0132], ["O", 0.8389, 0.6974, 0.7319], ["O", 0.1711, 0.8521, 0.5222], ["O", 0.5892, 0.0916, 0.0807], ["Al", 0.7938, 0.1034, 0.3271], ["O", 0.4208, 0.319, 0.3667], ["Al", 0.5373, 0.2788, 0.8455], ["O", 0.5369, 0.4489, 0.8809], ["O", 0.7686, 0.247, 0.7148], ["O", 0.467, 0.0015, 0.3045], ["Al", 0.2825, 0.5712, 0.5928], ["O", 0.5423, 0.6262, 0.6642], ["O", 0.0493, 0.3151, 0.1137], ["O", 0.6689, 0.2591, 0.9312], ["O", 0.9842, 0.1585, 0.8245], ["O", 0.4139, 0.241, 0.9475], ["Al", 0.3717, 0.6298, 0.0559], ["Al", 0.204, 0.6351, 0.2975], ["O", 0.2683, 0.3758, 0.5453], ["O", 0.1611, 0.4365, 0.9493], ["Ta", 0.8905, 0.3741, 0.1455], ["Al", 0.1163, 0.5258, 0.8376], ["Al", 0.046, 0.8204, 0.4325], ["O", 0.7354, 0.949, 0.4049], ["Al", 0.4691, 0.0568, 0.6883], ["Al", 0.3949, 0.8415, 0.8597], ["Al", 0.5735, 0.3032, 0.3257], ["O", 0.2743, 0.5602, 0.4275], ["O", 0.9697, 0.478, 0.4993], ["O", 0.1225, 0.8684, 0.0641], ["O", 0.1469, 0.5469, 0.6777], ["Al", 0.766, 0.9307, 0.1035], ["O", 0.4547, 0.2463, 0.7099], ["O", 0.5863, 0.0926, 0.7994], ["Al", 0.2248, 0.1187, 0.1231], ["Al", 0.8951, 0.8503, 0.6931], ["O", 0.9325, 0.5561, 0.1861], ["O", 0.2287, 0.8384, 0.8275], ["O", 0.6454, 0.1591, 0.3626], ["O", 0.7598, 0.4828, 0.8362], ["Al", 0.8909, 0.5928, 0.8411], ["Al", 0.2901, 0.1712, 0.8687], ["O", 0.5285, 0.6058, 0.0719], ["Al", 0.7084, 0.1013, 0.6872], ["Al", 0.4116, 0.3249, 0.0882], ["O", 0.0591, 0.6708, 0.3618], ["O", 0.024, 0.93, 0.3251], ["O", 0.553, 0.6751, 0.331], ["O", 0.1204, 0.0284, 0.6682], ["Ta", 0.2669, 0.3736, 0.3757], ["O", 0.6267, 0.8741, 0.1512], ["Al", 0.8973, 0.0167, 0.872], ["O", 0.3213, 0.9948, 0.1289], ["Al", 0.0919, 0.8163, 0.9152], ["Al", 0.9812, 0.3082, 0.4426], ["O", 0.9826, 0.8839, 0.8239], ["Ta", 0.2414, 0.9157, 0.6656], ["O", 0.712, 0.6453, 0.1728], ["O", 0.7538, 0.9726, 0.9494], ["O", 0.1802, 0.1544, 0.9762], ["Al", 0.9381, 0.555, 0.3607], ["O", 0.1856, 0.4711, 0.2523], ["Al", 0.3327, 0.3361, 0.6776], ["Al", 0.5632, 0.7262, 0.1855], ["O", 0.808, 0.6574, 0.3912], ["Al", 0.4953, 0.7717, 0.5969], ["O", 0.3604, 0.4925, 0.7167], ["Al", 0.2575, 0.8348, 0.1469], ["O", 0.384, 0.6769, 0.899], ["O", 0.0262, 0.2847, 0.6006], ["O", 0.2332, 0.6659, 0.1354], ["O", 0.8921, 0.83, 0.112], ["Al", 0.0776, 0.0943, 0.3488], ["O", 0.2308, 0.059, 0.3811], ["O", 0.7367, 0.4278, 0.0773], ["Al", 0.0793, 0.1809, 0.7045], ["O", 0.4692, 0.877, 0.7224], ["O", 0.6635, 0.4302, 0.3573], ["O", 0.4821, 0.9257, 0.962], ["O", 0.3356, 0.7287, 0.6102], ["Al", 0.7775, 0.8066, 0.4679], ["O", 0.9716, 0.461, 0.782], ["O", 0.7852, 0.2392, 0.1898], ["Al", 0.7997, 0.3242, 0.8474], ["O", 0.6234, 0.6785, 0.8608], ["O", 0.679, 0.7872, 0.59], ["Al", 0.9928, 0.9628, 0.1524], ["O", 0.4903, 0.8724, 0.4736], ["O", 0.2823, 0.2682, 0.1654], ["O", 0.5945, 0.0673, 0.5817], ["Al", 0.6824, 0.6855, 0.7134], ["O", 0.9208, 0.3864, 0.317], ["Ta", 0.339, 0.9373, 0.4015], ["Al", 0.675, 0.5837, 0.3254], ["O", 0.1266, 0.2662, 0.3832], ["O", 0.0429, 0.6597, 0.8872], ["O", 0.9286, 0.1524, 0.4031], ["O", 0.0918, 0.0928, 0.1936]]}, "run_times": ["r²SCAN and HSE06 on the channel's crystal in our DFT code (8 atoms): 296 s on 16 vCPUs (Intel Xeon).", "melt and quench of the insulator on the channel with PET-MAD, 10 runs (292 atoms): 1,198 to 2,751 s each on 16 vCPUs (AMD EPYC).", "r²SCAN relaxation of the stack in our DFT code, 10 runs (292 atoms): 301 to 688 s each on 16 vCPUs (AMD EPYC, Intel Xeon).", "melt, quench and vibrations of the glass with PET-MAD, on its energy's gradient, 6 runs (120 atoms): 2,343 to 4,882 s each on 4 vCPUs (AMD EPYC, Intel Xeon).", "r²SCAN relaxation of the glass in our DFT code, 6 runs (120 atoms): 90 to 386 s each on 16 vCPUs (AMD EPYC, Intel Xeon).", "levels of the glass in our DFT code, once with HSE06 and twice with dielectric-dependent PBE0, 6 runs (120 atoms): 142 to 368 s each on 16 vCPUs (AMD EPYC)."]}